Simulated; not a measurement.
{"formula": "K4NaCu3F12", "space_group": "Im-3m", "property": "magnetic ground state among collinear orders", "method": {"name": "r²SCAN", "program": "dft", "known_error": "On insulators without a U in our tests, it told rightly whether a magnet has a net moment or is an antiferromagnet in 124 of 135, missed measured ordered moments by 0.4 μB on average, and gave an order to 9 of 22 that really have none. Its competing phases and elements may have used any of our builds. Put on one zero, their energies agreed within 0.13 meV per atom in nine of ten, but about one magnetic run in fifty ended in another state."}, "notes": ["The moments are spins alone, and a site's is that within a sphere whose radius is about 0.4 of its atom's shortest bond.", "A label such as F1 counts that element's sites, in the structure's order."], "caution": "Some of these results are doubtful; see the notes after them.", "structure": {"cell": {"a": 8.104}, "sites": [["K", "8c", 0.25, 0.25, 0.25], ["Na", "2a", 0, 0, 0], ["Cu", "6b", 0, 0.5, 0.5], ["F", "12d", 0.25, 0, 0.5], ["F", "12e", 0.2707, 0, 0]], "relaxed_in": "r²SCAN", "starting_structure": "a calculated one from the Alexandria database"}, "values": {"magnetic_order": "antiferromagnetic", "kind_of_order_is_decided_in_this_method": true, "net_moment_μB_per_formula_unit": 0.0, "site_moments_μB": {"Cu": [1.04, -1.04, 0.85, -0.85], "F1": [0.1, -0.1, 0.0], "F2": [0.08, -0.08]}, "list_of_orders": [{"order": "parallel spins", "energy_meV_per_magnetic_atom": 0}, {"order": "the ground state's order (spins opposed in 1/3 of the Cu–Cu pairs at 4.05 Å and 2/3 at 5.73 Å)", "energy_meV_per_magnetic_atom": 0.7}, {"order": "spins opposed in 1/3 of the Cu–Cu pairs at 4.05 Å and half at 5.73 Å", "energy_meV_per_magnetic_atom": 3.1}, {"order": "spins opposed in half of the Cu–Cu pairs at 4.05 Å and half at 5.73 Å", "energy_meV_per_magnetic_atom": 21}, {"order": "spins opposed in all of the Cu–Cu pairs at 4.05 Å and none at 5.73 Å", "energy_meV_per_magnetic_atom": 74}]}, "ground_state": {"method": "r²SCAN", "program": "dft", "energy_above_hull_meV_per_atom": 0}, "notes_on_the_results": {"notes": ["By their coarse meshes of k-points, the list's energies can be several meV off.", "Spins are opposed in 1/3 of the Cu–Cu pairs at 4.05 Å and in 2/3 at 5.73 Å. The spins form alternating (100) layers, 4.1 Å apart. The pairs that F bridges at over 140° are Cu–F–Cu at 4.05 Å (180°), 1/3 opposed.", "This is the lowest state found from seven collinear starts. The list's distances and energies, per Cu, are from rougher runs with fewer k-points, on the structure relaxed from parallel spins. With the two compared states relaxed and with the full k-points, this state lies 17.1 meV per Cu below parallel spins. The list leaves out further states, from +29 up.", "In its magnetic order, a distortion strains the crystal by up to 1.0% and shifts atoms by up to 0.07 Å, which is averaged out in the structure that is given. Before that averaging, 2/3 of Cu has 6 F (2 at 1.86, 2 at 2.01 and 2 at 2.10 Å) and 1/3 has 6 F (2 at 1.86 and 4 at 1.97 Å).", "Without a U, the gap in r²SCAN of a compound with moments on an open d shell can be several times too narrow."]}}